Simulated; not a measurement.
{"formula": "Li4Ca5Pt4", "space_group": "I4/m", "property": "optical response and colour of a metal", "method": {"name": "r²SCAN", "program": "dft", "known_error": "In our tests on 21 metals, its reflectance near 633 nm missed the measured one by 4 percentage points in the median, but by 19 to 28 in copper, TiN and AuAl₂, and in an earlier test by 38 in VN."}, "notes": ["The spectrum is that of independent particles, without local fields or spin–orbit coupling. The free electrons' damping isn't calculated, but taken as 0.1 eV. The transitions between bands are smeared by 0.1 eV, and their lifetimes, which would smooth peaks and dips, are left out.", "A reflectance is a flat surface's at normal incidence, and the colour is that of its mirror reflection in daylight. They and ε are means over polarisations. The film is free-standing and has that mean ε, and the sunlight is AM1.5G. The sphere is far smaller than the wavelength, and a value for a range is a mean over photon energy.", "The lowest plasmon is taken as the first energy at which ε₁ rises through zero with an ε₂ under 2, or under 5 if that zero is sharp. The strongest peak of energy loss can lie far higher."], "values": {"unscreened_plasma_energy_of_free_electrons_eV": 2.66, "least_unscreened_plasma_energy_over_polarisations_eV": 2.46, "polarisation_of_plasmon_and_onset": "along c", "lowest_plasmon_eV": 7.48, "interband_onset_eV": null, "reflectance_percent": {"450 nm": 40, "550 nm": 48, "633 nm": 55, "650 nm": 56}, "permittivity_at_633_nm": {"ε1": -4.9, "ε2": 10}, "interband_ε2": {"0.5 eV": 57, "0.75 eV": 42, "1 eV": 36, "1.25 eV": 22, "1.5 eV": 19, "2 eV": 9.9, "3 eV": 7.9, "5 eV": 4.6}, "plasmonic_quality_−ε1/ε2_at_633_nm": 0.47, "colour_CIELAB": {"L*": 75, "a*": 3, "b*": 8, "C*": 9}, "sunlight_absorbed_by_an_opaque_piece_percent": 44, "daylight_through_a_10_nm_film_percent": 43, "width_of_hyperbolic_range_eV": 0.0, "absorption_of_a_small_sphere_in_water_um2_per_um3": {"400 to 700 nm": 28, "700 to 1350 nm": 6.8}, "mean_interband_ε2_from_800_to_2500_nm": 34}, "structure": {"cell": {"a": 11.45, "c": 4.203}, "sites": [["Li", "8h", 0.1056, 0.422, 0], ["Ca", "2a", 0, 0, 0], ["Ca", "8h", 0.2899, 0.6285, 0], ["Pt", "8h", 0.0606, 0.7484, 0]], "relaxed_in": "r²SCAN", "starting_structure": "a calculated one from the Alexandria database"}, "ground_state": {"method": "r²SCAN", "program": "dft", "energy_above_hull_meV_per_atom": 19, "magnetic_order": "none"}, "notes_on_the_results": {"notes": ["The free electrons' plasma energy is 2.66 eV (2.5 across c and 3.0 along c). The plasmon is given for light polarised along c, where the crystal conducts best. With the transitions between bands, the lowest plasmon lies at 7.48 eV, where that polarisation's ε₁ rises through zero and ε₂, with the free electrons' part, is 1.6. By axis, the lowest plasmons are: none under 8 eV (a zero at 0.38 eV is too damped) across c and 7.48 eV along c.", "For light polarised along c, the ε₂ of the transitions between bands is already over 1 at 0.3 eV, the lowest energy that is looked at, so no onset is given. A clear window, in which it stays under 1 just above the plasmon, is looked for only where the plasmon lies under 5 eV.", "The absorption of a small sphere of it in water has no strong, clear peak between 0.5 and 5 eV, but rises to 105 μm² per μm³ by 5 eV. The sphere's plasmon needs ε₁ near −3.5 and a small ε₂.", "From 7.49 eV to 8 eV, the highest that is looked at, ε₁ is negative for one polarisation and positive for another, and that is the widest of several such stretches. But to count as hyperbolic it has to be larger in size than ε₂ in both, and no such range is 0.05 eV wide. Within that stretch it comes nearest at 7.68 eV, where ε is −0.22 + 1.9i across c and 0.10 + 1.7i along c."]}, "run_times": {"this_property": ["r²SCAN single point with independent-particle optics (13 atoms, 320 k-points, 80-point k-mesh for the optics, 193 bands, k·p interpolation between the k-points): 49 s on 16 vCPUs (Intel Xeon)."]}}